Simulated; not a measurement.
{"formula": "Sr2CaWO6", "space_group": "Fm-3m", "property": "electric field gradients and quadrupole couplings", "method": {"name": "r²SCAN", "program": "dft", "known_error": "In our tests on 74 crystals, 83 quadrupole couplings of various elements lay typically 10% from the measured ones, and within 25% four times in five, though small ones can be far off."}, "notes": ["The gradients are for atoms at rest. Vzz is the tensor's principal value of largest size. A coupling is the size of eQVzz/h, for the isotope's tabulated quadrupole moment Q (Stone, IAEA, INDC(NDS)-0833, 2021).", "Spin–orbit coupling is left out, which can move the gradients at and beside W. In our tests it moved some heavy elements' by next to nothing, and Bi's in Bi₂Se₃ by over half.", "The remaining notes are on the crystal's structure and ground state.", "In a wide-gap oxide of Ti, V, Nb, Ta, Mo or W, the gap in r²SCAN is typically 0 to 15% below the measured edge of absorption, by our tests."], "structure": {"cell": {"a": 8.262}, "sites": [["Sr", "8c", 0.25, 0.25, 0.25], ["Ca", "4a", 0, 0, 0], ["W", "4b", 0.5, 0.5, 0.5], ["O", "24e", 0.2687, 0, 0]], "relaxed_in": "r²SCAN", "starting_structure": "a calculated one from the Materials Project"}, "values": {"sites": {"Sr": {"Vzz_1e21_V_per_m2": 0.0}, "Ca": {"Vzz_1e21_V_per_m2": 0.0}, "W": {"Vzz_1e21_V_per_m2": 0.0}, "O": {"Vzz_1e21_V_per_m2": -1.29, "asymmetry": 0.0, "Vzz_axis": "along ⟨100⟩ (towards a neighbouring W)", "isotope": "17O", "quadrupole_coupling_size_MHz": 0.798, "highest_NQR_line_MHz": 0.239}}}, "ground_state": {"method": "r²SCAN", "program": "dft", "energy_above_hull_meV_per_atom": 68, "magnetic_order": "none"}, "notes_on_the_results": {"notes": ["Among the atoms of O, Vzz lies along 3 different directions.", "By Löwdin's projections, O's p orbital along the axis of Vzz holds 1.65 electrons, and the two across it 1.66 each on average. These counts move charge from anions to cations, so they compare only between sites with like neighbours, and to about 0.03 electron. In our tests an imbalance of under 0.2 electron followed the gradient poorly.", "The remaining notes are on the crystal's structure and ground state.", "The crystal lies 68 meV per atom above another structure of this formula, a measured one (COD 2104688) in space group P2_1/c."]}, "run_times": {"this_property": ["r²SCAN single point with electric field gradients (10 atoms, 7×7×7 k-mesh): 6 s on 4 vCPUs (AMD EPYC).", "r²SCAN single point (10 atoms, 7×7×7 k-mesh): 6 s on 4 vCPUs (AMD EPYC).", "Together these used 48 vCPU-seconds."]}}